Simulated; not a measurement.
{"formula": "KAgPaTe3", "space_group": "Cmcm", "property": "orbital make-up of the electronic states", "method": {"name": "r²SCAN+rVV10, with Löwdin's projections of the states", "program": "our DFT code", "known_error": "In our tests on 61 crystals, our DFT code and VASP agreed within 0.05 eV on a centre and 1 point on a share nine times in ten, but another choice of orbitals often changes a share by 10 to 60% of itself, and typically moves a centre by 0.1 eV, or by 0.3 for an early metal's d and 0.7 for a metal's p."}, "notes": ["Our DFT code projects the states on free atoms' orbitals, made orthogonal by Löwdin's method, and our own script averages over energy, so counts and shares are approximate.", "A shell's centre is the mean energy of the middle 80% of its filled states, over all its element's atoms, and its marks are the means around their 10% and 90% points. Its count includes its share of the bonds, so a formally empty shell has one too.", "Energies are from the valence-band top, and states are counted down to −12 eV, or −17 for K 3p, Pa 6d, Te 5s and Te 5p. A shell may have gaps between its marks, so its centre is a mean and needn't be a level. Weight in a distant band can pull a mark far out, and the centre too.", "In reality the 5f states of Pa are much changed by spin–orbit coupling and by correlation, which are left out, so their figures are only a rough guide.", "The shares of the highest filled and the lowest empty state are means over any states that are degenerate with them. Those within 0.3 eV can differ, since a flatter band nearby can outweigh that state.", "The rest of the states lies in shells that aren't named, such as most elements' outer s, or in no orbital, as between the atoms. Most metals' empty p shells aren't projected on, so their neighbours' counts and shares take in part of that weight.", "The d shell of Pa is wide enough to take in part of the neighbours' states, so its weight in the filled states can be too high.", "These states are calculated without spin–orbit coupling, which would split Te 5p.", "The remaining notes are on the crystal's structure and ground state.", "Few compounds of Pa have been made, so a missing competing phase is likelier than usual.", "A partly filled 5f shell has several states in r²SCAN, and a calculation can end in one that is up to 0.1 eV per atom above the lowest, with another gap and another ranking of the magnetic orders.", "With moments on an open 5f shell, the gap in r²SCAN+rVV10 was typically one to two thirds of HSE06's in our tests, both without spin–orbit coupling, which may narrow them.", "With spin–orbit coupling a gap in r²SCAN+rVV10 is usually too narrow, so it needn't be nearer the real one than the gap without.", "r²SCAN+rVV10 can choose the wrong magnetic order, or give one to a crystal that really has none."], "caution": "The crystal's structure or ground state is in some doubt; see the notes after the results.", "values": {"filled_shells": {"K 3p": {"electrons_per_atom": 6.0, "centre_eV": -14.56, "lower_mark_eV": -14.6, "upper_mark_eV": -14.5}, "Ag 4d": {"electrons_per_atom": 9.8, "centre_eV": -4.71, "lower_mark_eV": -5.1, "upper_mark_eV": -2.9}, "Pa 6d": {"electrons_per_atom": 2.6, "centre_eV": null, "lower_mark_eV": null, "upper_mark_eV": -1.7}, "Pa 5f": {"electrons_per_atom": 1.9, "centre_eV": -0.68, "lower_mark_eV": -2.5, "upper_mark_eV": 0.0}, "Te 5s": {"electrons_per_atom": 1.7, "centre_eV": -11.06, "lower_mark_eV": -11.5, "upper_mark_eV": -9.1}, "Te 5p": {"electrons_per_atom": 4.5, "centre_eV": -2.52, "lower_mark_eV": -4.5, "upper_mark_eV": -1.2}}, "shares_within_0.3_eV_of_the_valence_band_top_percent": {"Pa 5f": 98, "Te 5p": 1, "Ag 4d": 1}, "shares_within_0.3_eV_of_the_conduction_band_bottom_percent": {"Pa 5f": 81, "Pa 6d": 8, "Te 5p": 6, "Te 5s": 1, "the rest": 4}, "shares_of_the_highest_filled_state_percent": {"Pa 5f": 97, "Te 5p": 2, "Ag 4d": 1}, "shares_of_the_lowest_empty_state_percent": {"Pa 5f": 80, "Pa 6d": 13, "Te 5p": 3, "Ag 4d": 1, "Te 5s": 1, "the rest": 3}}, "structure": {"cell": {"a": 4.473, "b": 15.305, "c": 11.553}, "sites": [["K", "4c", 0, 0.2458, 0.25], ["Ag", "4c", 0, 0.5348, 0.25], ["Pa", "4a", 0, 0, 0], ["Te", "4c", 0, 0.9237, 0.25], ["Te", "8f", 0, 0.3641, 0.5505]], "relaxed_in": "r²SCAN+rVV10", "starting_structure": "a calculated one from the Open Quantum Materials Database"}, "ground_state": {"method": "r²SCAN+rVV10", "program": "our DFT code", "energy_above_hull_meV_per_atom": 0, "magnetic_order": "antiferromagnetic"}, "notes_on_the_results": {"notes": ["Part of Pa 6d lies far down, among the s bands, which pull its lower mark down to −10.6 eV, and can pull its centre too, which comes out at −3.74 eV, so neither is given as a value.", "The highest energy at which K 3p holds most of the states is −14.52 eV, and the next band begins 2.55 eV above that.", "The remaining notes are on the crystal's structure and ground state.", "The ground state's moments on protactinium are the spins alone, without the orbital moments that spin–orbit coupling brings. The real moments on protactinium, and their order, may be quite different, or they may vanish.", "The ground state's band edges weren't searched for again with spin–orbit coupling, so its gap with that may be too wide."]}, "run_times": {"this_property": ["Our DFT code, r²SCAN+rVV10 single point with density of states (24 atoms, 48 k-points, 280-point k-mesh for the density of states, spin-polarised): 23 min on 32 vCPUs (Intel Xeon)."]}}